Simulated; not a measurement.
{"formula": "K6HfF12", "space_group": "R-3", "property": "magnetic ground state among collinear orders", "method": {"name": "r²SCAN", "program": "dft", "known_error": "On oxides and halides that come out as metals without a U in our tests, it told rightly whether a magnet has a net moment or is an antiferromagnet in 25 of 44, and gave moments to 32 of 38 that have no magnetic order. Its competing phases and elements may have used any of our builds. Put on one zero, their energies agreed within 0.13 meV per atom in nine of ten, but about one magnetic run in fifty ended in another state."}, "notes": ["The moments are spins alone, and a site's is that within a sphere whose radius is about 0.4 of its atom's shortest bond.", "A label such as F2 counts that element's sites, in the structure's order.", "The values with spin–orbit coupling rest on a further run, with no atom moved and the spins started along c. All the others leave it out.", "r²SCAN can give a metal moments that are too large, or that the real one lacks, and can choose the wrong order."], "caution": "Some of these results are doubtful; see the notes after them.", "values": {"magnetic_order": "ferromagnetic", "kind_of_order_is_decided_in_this_method": false, "net_moment_μB_per_formula_unit": 2.0, "magnetisation_T": 0.064, "site_moments_μB": {"F2": 0.34}, "spin_polarisation_at_fermi_level_percent": -100, "whole_band_gap_of_the_insulating_spin_eV": 7.45, "with_spin_orbit": {"sizes_of_spin_moments_μB": {"F": {"from": 0.0, "to": 0.34}}, "net_spin_moment_μB_per_formula_unit": 2.0}, "without_it_on_the_same_k_points": {"sizes_of_spin_moments_μB": {"F": {"from": 0.0, "to": 0.34}}, "net_spin_moment_μB_per_formula_unit": 2.0}, "list_of_orders": [{"order": "parallel spins", "energy_meV_per_magnetic_atom": 0}, {"order": "spins opposed in 1/3 of the F2–F2 pairs at 3.31 Å", "energy_meV_per_magnetic_atom": 2.3}, {"order": "spins opposed in 2/3 of the F2–F2 pairs at 3.31 Å", "energy_meV_per_magnetic_atom": 3.8}, {"order": "spins opposed in all of the F2–F2 pairs at 3.31 Å", "energy_meV_per_magnetic_atom": 4.2}]}, "structure": {"cell": {"a": 11.059, "c": 10.359}, "sites": [["K", "18f", 0.0715, 0.2639, 0.6495], ["Hf", "3a", 0, 0, 0], ["F", "18f", 0.0458, 0.1694, 0.8938], ["F", "18f", 0.0697, 0.2509, 0.3942]], "relaxed_in": "r²SCAN", "starting_structure": "a calculated one from the Alexandria database"}, "ground_state": {"method": "r²SCAN", "program": "dft", "energy_above_hull_meV_per_atom": 74}, "notes_on_the_results": {"notes": ["By their coarse meshes of k-points, the list's energies can be several meV off.", "The polarisation is averaged over about 0.1 eV, and is negative since it favours the minority spin.", "The magnetic order is undecided, since the lowest states are too close to rank with confidence. One of them has opposed spins and no net moment, and the values are for another.", "This is the lowest state found from 12 collinear starts. The list's distances and energies, per magnetic atom, are from rougher runs with fewer k-points, on the structure relaxed from parallel spins. With the full k-points, and relaxed only where that promised a gain, the best other state lies 2.3 meV per magnetic atom higher. The list leaves out the state without moments, which lies at +136. The atoms that count as magnetic here are half of the F.", "The ground state's Fermi level lies less than 0.1 eV above a gap of about 1.1 eV, with 1 electron between them for every 19 atoms, and less than 0.1 eV below a gap of about 5.9 eV, with 2 holes between them for every 19 atoms. It is a half-metal, with its gap in the majority spin. The crystal's carriers and moments are those of holes in its anions' p bands. A functional without exact exchange spreads such holes too far, and so can a hybrid on the same symmetric structure. A real crystal would probably trap them, on single anions or in bonds between two, and not be a magnetic metal."]}}